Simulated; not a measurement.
{"formula": "Mn2IrS6", "space_group": "P-1", "property": "magnetic ordering temperature, exchange couplings and magnons", "method": {"name": "r²SCAN+rVV10 fit to collinear orders' energies, with a classical Monte Carlo", "program": "The DFT code and UppASD 6.0.2", "known_error": "On insulators in our tests, it came within a quarter of the measured ordering temperature for 8 of 17, and was mostly too high."}, "notes": ["These values belong to the calculated collinear order, which may well not be the real one, and another order would have others.", "The couplings are from the energies of collinear orders, with the relaxed crystal held. 23 runs were made, in cells of up to 72 atoms. The k-meshes have 16 to 32 points.", "The Curie–Weiss temperature is much rougher than an ordering temperature, and can have the wrong sign where couplings compete.", "A coupling's neighbours are the number of such pairs that an atom of its first site has, on average.", "With the same couplings, quantum spins S would have mean-field and Curie–Weiss temperatures (S + 1)/S times as large as these classical ones.", "For Cr, Mn, Fe and Ni, r²SCAN's couplings are about 1.2 to 2.2 times too strong (judging by Alaei et al., arXiv:2504.15764). Classical spins order too low, which partly hides that in the temperature.", "An element's sites are numbered as they come in the structure.", "The values leave out spin–orbit coupling.", "The remaining notes are on the crystal's structure and ground state.", "r²SCAN+rVV10 can choose the wrong magnetic order, or give one to a crystal that really has none."], "caution": "Some of these results are doubtful; see the notes after them.", "values": {"neel_temperature_K": null, "mean_field_temperature_K": null, "curie_weiss_temperature_K": -132, "model_keeps_the_order": null, "magnon_bandwidth_meV": null, "mean_spins_with_what_they_induce_μB": {"Mn2": 3.0, "Mn1": 3.0}, "chief_couplings": [{"pair": "Mn1–Mn1", "distance_Å": 3.14, "neighbours": 1, "spins": "opposed", "J_meV": -33.1}, {"pair": "Mn1–Mn1", "distance_Å": 6.15, "neighbours": 1, "spins": "parallel", "J_meV": -4.4}, {"pair": "Mn1–Mn1", "distance_Å": 6.53, "neighbours": 2, "spins": "opposed", "J_meV": -4.2}, {"pair": "Mn2–Mn1", "distance_Å": 3.22, "neighbours": 1, "spins": "opposed", "J_meV": -7.9}, {"pair": "Mn2–Mn1", "distance_Å": 3.31, "neighbours": 1, "spins": "parallel", "J_meV": 4.8}, {"pair": "Mn2–Mn1", "distance_Å": 3.31, "neighbours": 1, "spins": "parallel", "J_meV": -2.5}, {"pair": "Mn2–Mn1", "distance_Å": 5.63, "neighbours": 1, "spins": "opposed", "J_meV": -3.2}, {"pair": "Mn2–Mn2", "distance_Å": 3.38, "neighbours": 1, "spins": "parallel", "J_meV": 5.1}, {"pair": "Mn2–Mn2", "distance_Å": 6.53, "neighbours": 2, "spins": "opposed", "J_meV": -5.2}]}, "structure": {"cell": {"a": 6.533, "b": 7.678, "c": 7.791, "alpha": 97.86, "beta": 102.36, "gamma": 115.08}, "sites": [["Mn", "2i", 0.234, 0.1549, 0.1531], ["Mn", "2i", 0.2485, 0.8302, 0.8364], ["Ir", "2i", 0.2822, 0.4987, 0.4991], ["S", "2i", 0.116, 0.7234, 0.5156], ["S", "2i", 0.1269, 0.4064, 0.1723], ["S", "2i", 0.1281, 0.0759, 0.8365], ["S", "2i", 0.3597, 0.2288, 0.4737], ["S", "2i", 0.378, 0.9244, 0.1532], ["S", "2i", 0.391, 0.5975, 0.8235]], "relaxed_in": "r²SCAN+rVV10", "starting_structure": "a calculated one from the Alexandria database"}, "ground_state": {"method": "r²SCAN+rVV10", "program": "dft", "energy_above_hull_meV_per_atom": 64, "magnetic_order": "antiferromagnetic"}, "notes_on_the_results": {"notes": ["They are fitted to E = −Σ J e·e over pairs of unit vectors, so a positive J favours parallel spins. There are 16 couplings, out to 6.5 Å, which take in those of longer bonds. Of the couplings, 7 are too small to tell from none, and taken as none. The fit misses the energies by 1.8 meV per spin, where those energies span 40 meV per spin. So large a misfit could hide weak couplings that matter, so the results are rough.", "All of one atom's couplings add up to: Mn2 +28.9, Mn1 +50.4 meV. In such a sum each counts as positive where it favours this order. In the model, parallel spins lie 37 meV per spin above this order, with the structure held.", "Cooled in UppASD, the model ends in a spiral or canted state, 2.2 meV per spin below this order. That gain is 10.0% of the cooled state's energy. In that state the Mn1–Mn1 pairs at 6.15 Å that are parallel in this order have a mean cosine of −1.00. The gain is under twice what the fit misses its own energies by, so it doesn't show which state is really lower.", "In a classical Monte Carlo (UppASD) the cooled state orders at 60 K, against 197 K in mean field. Since that state isn't the collinear order that was calculated, neither of its temperatures is given as a value. In one direction its order has next to no stiffness, since its layers or chains are hardly coupled or since couplings cancel, and a lone layer or chain of such spins never quite orders. So the Monte Carlo's figure is only an estimate: the temperature at which the order spreads across the finite sample that was simulated, or across one of its layers. Whether and where the real crystal orders would depend on its anisotropy and on quantum fluctuations, which are left out.", "The remaining notes are on the crystal's structure and ground state.", "The crystal's relaxation began in space group C2/m with 9 atoms in the primitive cell, and didn't keep that symmetry.", "Against the structure on which the magnetic orders were first compared, the lowest one's relaxation shifts atoms by up to 0.22 Å.", "The ground state's band edges weren't searched for again with spin–orbit coupling, so its gap with that may be too wide.", "Calculated moments can open a gap as narrow as this crystal's in one that is really a metal, as r²SCAN's do in TaSe₂, though a real gap may also be wider."]}, "run_times": {"this_property": ["r²SCAN+rVV10 single point, 23 runs (spin-polarised): from 25 s (36 atoms, 32 k-points) to 74 s (72 atoms, 18 k-points) on 16 vCPUs (AMD EPYC), summing to 19 min.", "UppASD, classical Heisenberg Monte Carlo temperature scan with the model's ground state (8 spins and 30 couplings per cell, supercells of some thousands of spins): 3.9 min on 16 vCPUs (AMD EPYC).", "Together these used 6.0 vCPU-hours."]}}